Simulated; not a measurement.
{"formula": "Y4PdSn3", "space_group": "Pmm2", "property": "electric field gradients and quadrupole couplings", "method": {"name": "r²SCAN", "program": "our DFT code", "known_error": "In our tests on 74 crystals, 83 quadrupole couplings of various elements lay typically 10% from the measured ones, and within 25% four times in five, though small ones can be far off."}, "notes": ["The gradients are for atoms at rest. Vzz is the tensor's principal value of largest size. A coupling is the size of eQVzz/h, for the isotope's tabulated quadrupole moment Q (Stone, IAEA, INDC(NDS)-0833, 2021). A site's number counts its element's sites in the structure's order.", "Spin–orbit coupling is left out, which can move the gradients at and beside Sn. In our tests it moved some heavy elements' by next to nothing, and Bi's in Bi₂Se₃ by over half.", "The gradient at Pd is what is left of large parts that cancel. In our repeats of gradients over 0.3 × 10²¹ V/m² that passed our other checks, our DFT code's and VASP's sizes differed by over a quarter at 3 of 36 sites of Pd and 12 of 55 of Pt."], "caution": "Some of these results are doubtful; see the notes after them.", "structure": {"cell": {"a": 4.367, "b": 4.308, "c": 11.271}, "sites": [["Y", "1a", 0, 0, 0], ["Y", "1b", 0, 0.5, 0.526], ["Y", "1c", 0.5, 0, 0.2922], ["Y", "1d", 0.5, 0.5, 0.7865], ["Pd", "1a", 0, 0, 0.7373], ["Sn", "1b", 0, 0.5, 0.2463], ["Sn", "1c", 0.5, 0, 0.5714], ["Sn", "1d", 0.5, 0.5, 0.0631]], "relaxed_in": "r²SCAN", "starting_structure": "a guess, made by putting other elements into a known structure and scaling its cell"}, "values": {"sites": {"Y1": {"Vzz_1e21_V_per_m2": 1.68, "asymmetry": 0.93}, "Y2": {"Vzz_1e21_V_per_m2": 3.57, "asymmetry": 0.01}, "Y3": {"Vzz_1e21_V_per_m2": -0.69, "asymmetry": 0.92}, "Y4": {"Vzz_1e21_V_per_m2": -2.13, "asymmetry": 0.25}, "Pd": {"Vzz_1e21_V_per_m2": 6.09, "asymmetry": 0.14, "Vzz_axis": "along b", "isotope": "105Pd", "quadrupole_coupling_size_MHz": 97.2, "highest_NQR_line_MHz": 29.0}, "Sn1": {"Vzz_1e21_V_per_m2": -14.9, "asymmetry": 0.62}, "Sn2": {"Vzz_1e21_V_per_m2": -5.56, "asymmetry": 0.39}, "Sn3": {"Vzz_1e21_V_per_m2": -13.1, "asymmetry": 0.14}}}, "ground_state": {"method": "r²SCAN", "program": "our DFT code", "energy_above_hull_meV_per_atom": 84, "magnetic_order": "none"}, "notes_on_the_results": {"notes": ["By Löwdin's projections, Pd's d orbitals hold 9.31 electrons, and dxy + dx²−y² − (dxz + dyz)/2 − dz² is −0.03, with z along the axis of Vzz. These counts move charge from anions to cations, so they compare only between sites with like neighbours, and to about 0.03 electron. A positive imbalance makes Vzz more positive, but uneven p orbitals, which aren't counted, often outweigh it.", "At Y1, Y2, Y3, Y4, Sn1, Sn2 and Sn3, a coarser mesh of k-points may change the gradient by up to a quarter, or by 0.04 × 10²¹ V/m² where it is small.", "Where the asymmetry is near 1, Vzz's sign and axis say little.", "The remaining notes are on the crystal's structure and ground state.", "The crystal's relaxation moved far from the starting structure."]}, "run_times": {"this_property": ["Our DFT code, r²SCAN single point with electric field gradients, 2 runs (8 atoms): 15 s (880 k-points) and 25 s (1,920 k-points) on 16 vCPUs (AMD EPYC).", "Our DFT code, r²SCAN single point (8 atoms, 384 k-points): 36 s on 4 vCPUs (AMD EPYC).", "Together these used 13 vCPU-minutes."]}}